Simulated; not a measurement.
{"formula": "C20H30N4O10", "space_group": "P-1", "property": "effective masses", "method": {"name": "r²SCAN+rVV10 without spin–orbit coupling or phonons, as the bare bands' conductivity masses, averaged over each edge's carriers at 300 K", "program": "The DFT code and BoltzTraP2 26.3.1"}, "notes": ["A carrier's mass is the harmonic mean over directions.", "The distance to the next band is the least at one k-point, among the states within 0.1 eV of the edge.", "A density-of-states mass gives the effective density of states at 300 K, and can lie under the conductivity mass where a band isn't parabolic.", "Values are capped at 50 mₑ. A heavier mass is only rough, and the interpolation's noise can make it far too light.", "Coordinates of k are in the reciprocal axes of the conventional cell.", "The remaining notes are on the crystal's structure and ground state.", "In a crystal of molecules, the gap in r²SCAN+rVV10 was typically 35 to 45% narrower than by G₀W₀ in our tests."], "values": {"electron_mass_mₑ": 12, "electron_masses_by_direction_mₑ": {"at 20° from the normal to the bc plane": 8.5, "at 9° from c": 11, "at 9° from the normal to the ac plane": 26}, "electron_density_of_states_mass_mₑ": 6.7, "effective_density_of_conduction_states_at_300_K_per_cm3": 4.4e+20, "conduction_bottom_at": "zone-boundary point k = (0, 0, 0.5)", "distance_to_the_next_conduction_band_eV": 0.01, "hole_mass_mₑ": "over 50", "hole_masses_by_direction_mₑ": {"at 15° from b": "over 50", "at 19° from the normal to the bc plane": "over 50", "at 18° from [11−1]": "over 50"}, "hole_density_of_states_mass_mₑ": 19, "effective_density_of_valence_states_at_300_K_per_cm3": 2e+21, "valence_top_at": "zone-boundary point k = (0.5, −0.5, 0)", "distance_to_the_next_valence_band_eV": 0.23}, "structure": {"cell": {"a": 7.376, "b": 8.708, "c": 9.416, "alpha": 97.28, "beta": 109.92, "gamma": 103.12}, "sites": [["C", "2i", 0.0078, 0.4954, 0.0819], ["C", "2i", 0.2272, 0.5425, 0.1926], ["C", "2i", 0.2459, 0.672, 0.4441], ["C", "2i", 0.2547, 0.3899, 0.398], ["C", "2i", 0.2568, 0.8034, 0.6914], ["C", "2i", 0.2684, 0.3865, 0.5535], ["C", "2i", 0.2714, 0.5224, 0.6431], ["C", "2i", 0.2814, 0.2352, 0.61], ["C", "2i", 0.4021, 0.1204, 0.0884], ["C", "2i", 0.4627, 0.9256, 0.7734], ["H", "2i", 0.0686, 0.6278, 0.9175], ["H", "2i", 0.0678, 0.4228, 0.8796], ["H", "2i", 0.0732, 0.897, 0.2827], ["H", "2i", 0.1075, 0.0774, 0.2741], ["H", "2i", 0.139, 0.0368, 0.9225], ["H", "2i", 0.1415, 0.1374, 0.5493], ["H", "2i", 0.153, 0.859, 0.6193], ["H", "2i", 0.1987, 0.761, 0.7758], ["H", "2i", 0.304, 0.6657, 0.1947], ["H", "2i", 0.3037, 0.4598, 0.1587], ["H", "2i", 0.2886, 0.5315, 0.763], ["H", "2i", 0.3114, 0.2548, 0.7335], ["H", "2i", 0.3997, 0.1917, 0.5886], ["H", "2i", 0.4442, 0.0416, 0.8158], ["H", "2i", 0.4603, 0.0518, 0.3059], ["O", "2i", 0.0019, 0.9753, 0.2494], ["O", "2i", 0.2253, 0.0102, 0.0204], ["O", "2i", 0.2374, 0.7972, 0.3984], ["O", "2i", 0.2536, 0.2747, 0.3058], ["O", "2i", 0.453, 0.2412, 0.0417], ["N", "2i", 0.2448, 0.5351, 0.3517], ["N", "2i", 0.258, 0.6603, 0.5911]], "relaxed_in": "r²SCAN+rVV10", "starting_structure": "a measured one from the Crystallography Open Database"}, "ground_state": {"method": "r²SCAN+rVV10", "program": "dft", "energy_above_hull_meV_per_atom": 131, "magnetic_order": "none"}, "notes_on_the_results": {"notes": ["Holes, whose edge lies at the zone-boundary point k = (0.5, −0.5, 0): 81 mₑ at 15° from b, 200 at 19° from the normal to the bc plane and 340 at 18° from [11−1], with a harmonic mean of 150. Their density-of-states mass, with all bands and valleys, is 18.8 mₑ. At the edge's own wavevector, the next band lies 0.30 eV lower. Among the states within 0.1 eV of the edge, that vertical distance falls to about 0.23 eV.", "The remaining notes are on the crystal's structure and ground state.", "Its volume ends 5% smaller than in the measured structure from which it began. The calculation leaves out thermal and zero-point expansion."], "on_the_method": {"known_error": "We have no test on crystals of molecules or on bands as narrow as its electrons' and holes', whose masses depend strongly on the functional, and whose real carriers often hop as small polarons."}}, "run_times": {"this_property": ["r²SCAN+rVV10 single point with band energies, 4 runs (64 atoms, 18 k-points): from 12 s (bands at 50 k-points) to 88 s (bands at 320 k-points) on 16 vCPUs, summing to 3.2 min.", "BoltzTraP2, band interpolation and Boltzmann transport (64 atoms, 5 bands, 226 irreducible k-points): 3 s on 4 vCPUs (AMD EPYC).", "Together these used 52 vCPU-minutes."]}}